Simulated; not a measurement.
{"formula": "Hf4AlSnC2", "space_group": "P-6m2", "property": "electric field gradients and quadrupole couplings", "method": {"name": "r²SCAN", "program": "dft", "known_error": "In our tests on 74 crystals, 83 quadrupole couplings of various elements lay typically 10% from the measured ones, and within 25% four times in five, though small ones can be far off."}, "notes": ["The gradients are for atoms at rest. Vzz is the tensor's principal value of largest size. A coupling is the size of eQVzz/h, for the isotope's tabulated quadrupole moment Q (Stone, IAEA, INDC(NDS)-0833, 2021). A site's number counts its element's sites in the structure's order.", "Spin–orbit coupling is left out, which can move the gradients at and beside Hf and Sn. In our tests it moved some heavy elements' by next to nothing, and Bi's in Bi₂Se₃ by over half."], "caution": "Some of these results are doubtful; see the notes after them.", "structure": {"cell": {"a": 3.299, "c": 14.359}, "sites": [["Hf", "2g", 0, 0, 0.3329], ["Hf", "2h", "1/3", "2/3", 0.1608], ["Al", "1a", 0, 0, 0], ["Sn", "1d", "1/3", "2/3", 0.5], ["C", "2i", "2/3", "1/3", 0.2478]], "relaxed_in": "r²SCAN", "starting_structure": "a calculated one from the Open Quantum Materials Database"}, "values": {"sites": {"Hf1": {"Vzz_1e21_V_per_m2": 11.1, "asymmetry": 0.0, "isotope": "177Hf", "quadrupole_coupling_size_MHz": 902, "highest_NQR_line_MHz": 193}, "Hf2": {"Vzz_1e21_V_per_m2": 9.0, "asymmetry": 0.0, "isotope": "177Hf", "quadrupole_coupling_size_MHz": 733, "highest_NQR_line_MHz": 157}, "Al": {"Vzz_1e21_V_per_m2": -5.13, "asymmetry": 0.0, "Vzz_axis": "along c", "isotope": "27Al", "quadrupole_coupling_size_MHz": 18.2, "highest_NQR_line_MHz": 5.45}, "Sn": {"Vzz_1e21_V_per_m2": -29.2, "asymmetry": 0.0}, "C": {"Vzz_1e21_V_per_m2": 0.2, "asymmetry": 0.0}}}, "ground_state": {"method": "r²SCAN", "program": "dft", "energy_above_hull_meV_per_atom": 25, "magnetic_order": "none"}, "notes_on_the_results": {"notes": ["By Löwdin's projections, Al's p orbital along the axis of Vzz holds 1.04 electrons, and the two across it 0.65 each on average. These counts move charge from anions to cations, so they compare only between sites with like neighbours, and to about 0.03 electron. In our tests such counts followed large changes of a gradient, but not always those of about 10%.", "At Hf1, Hf2, Sn and C, a coarser mesh of k-points may change the gradient by up to a quarter, or by 0.04 × 10²¹ V/m² where it is small."]}, "run_times": {"this_property": ["r²SCAN single point with electric field gradients (8 atoms, 3,750 k-points): 25 s on 16 vCPUs (AMD EPYC).", "r²SCAN single point with electric field gradients (8 atoms, 1,805 k-points): 37 s on 4 vCPUs (AMD EPYC).", "r²SCAN single point (8 atoms, 900 k-points): 34 s on 4 vCPUs (AMD EPYC).", "Together these used 11 vCPU-minutes."]}}